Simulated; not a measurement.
{"material": "amorphous Zr₀.₆Hf₀.₄O₁.₂₂N₀.₅₂ on 4H-SiC", "family": "amorphous insulators on GaN and silicon carbide", "design": {"channel": "4H-SiC", "host": "Zr", "guest": "Hf", "share": 0.4, "nitrogen": 0.3}, "what": "band alignment of amorphous Zr₀.₆Hf₀.₄O₁.₂₂N₀.₅₂ on 4H-SiC(0001)", "method": "The line-up is the mean of 10 stacks in r²SCAN, and the insulator's edges are the median of 6 vibrating cells in dielectric-dependent PBE0. All were quenched with the learned potential PET-MAD. The channel's edges are HSE06's, with spin–orbit coupling. The code is our DFT code, but for the channel's lattice and spin–orbit shift and the permittivity, which are VASP's. The interfaces are abrupt, with no interlayer. A stack has a gap if r²SCAN gives it over 0.3 eV at its one k-point. The others are averaged in, and the barriers are unsound if they are the majority. The optical permittivity is from r²SCAN in VASP.", "check_against_measurements": {"summary": "Barriers for holes were compared with 18 photoemission values from three groups, mostly of simple oxides on GaN. A change of insulator within one group's values was 0.63 eV off, against 1.03 eV for predicting no change, but among the metal oxides alone it was hardly better than predicting no change. Barriers for electrons failed the same check (1.6 eV off, no better than no change), and oxynitrides, the interface's own dipole and the other properties are unchecked.", "properties": {"barrier for holes": {"bar": "missed, with an error in a change of 0.63 eV, where 0.5 was allowed and predicting no change gives 1.03", "least_change_taken_as_resolved": "0.65 eV"}}, "failed": {"barrier for electrons": "an error in a change of 1.63 eV, against a bar of 0.50 and 1.60 for predicting no change"}}, "known_limit": "Against 12 measured cases on GaN and SiC, ten of this method's conduction edges were within about 0.8 eV, as often high as low. MgO's was about 3 eV too low, and that of an oxide of Al and Ti 1.5 eV too high. So a change in the barrier for electrons between insulators was no better than predicting none.", "caveats": ["By our own rule, a cell is partly crystallised if its cations' strongest Bragg peak is over half a perfect crystal's. Glassy ones have 0.15 to 0.4 of it, and some lie between.", "The hybrid's gaps of these glasses can miss those of real films by about 2 eV either way. Silica's is 9.9 eV against a measured 8.9 (Afanas'ev and Stesmans, 2000), and MgO's barriers on GaN are 2.3 eV for holes and 0.1 for electrons, against a measured 1.2 and 2.8 (Supardan and colleagues, 2019)."], "percent_of_stacks_with_a_gap": 100.0, "channel_gap_ev": 3.137, "values": {"electron_barrier_ev": -0.174, "hole_barrier_ev": 0.978, "insulator_gap_ev": 3.941, "density_g_cm3": 7.056, "optical_permittivity": 5.523}, "standard_errors_of_sampling": {"electron_barrier_ev": 0.084, "hole_barrier_ev": 0.075, "insulator_gap_ev": 0.056, "density_g_cm3": 0.081, "optical_permittivity": 0.049}, "partly_crystallised_but_counted_with_the_rest": {"stacks": "0 of 10", "cells_of_the_glass": "1 of 6"}, "definitions": "The barrier for holes is the channel's valence edge less the insulator's, and that for electrons is the insulator's conduction edge less the channel's. By our own rule, the glass's valence edge passes over one filled level for every 20 anions, which in oxides usually puts it 0.2 to 0.7 eV under the highest, and with nitrogen can put it further. Its conduction edge passes over up to as many empty levels that are spread over fewer than ten atoms.", "run_times": ["r²SCAN and HSE06 on the channel's crystal in our DFT code (8 atoms): 8 s on 16 vCPUs (Intel Xeon).", "melt, quench and vibrations of the glass with PET-MAD, 6 runs (104 atoms): 1,977 to 2,547 s each on 4 vCPUs (AMD EPYC).", "r²SCAN relaxation of the glass in our DFT code, 6 runs (104 atoms): 116 to 1,051 s each on 16 vCPUs (AMD EPYC, Intel Xeon).", "levels of the glass in our DFT code, once with HSE06 and twice with dielectric-dependent PBE0, 6 runs (104 atoms): 361 to 613 s each on 16 vCPUs (AMD EPYC, Intel Xeon).", "melt and quench of the insulator on the channel with PET-MAD, 10 runs (274 atoms): 1,309 to 3,996 s each on 16 vCPUs (AMD EPYC).", "r²SCAN relaxation of the stack in our DFT code, 10 runs (370 atoms): 213 to 628 s each on 16 vCPUs (AMD EPYC, Intel Xeon)."]}